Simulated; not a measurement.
{"formula": "V5W2Mo5", "space_group": "C2/m", "property": "optical response and colour of a metal", "method": {"name": "r²SCAN", "program": "dft", "known_error": "In our tests on 21 metals, its reflectance near 633 nm missed the measured one by 4 percentage points in the median, but by 19 to 28 in copper, TiN and AuAl₂, and in an earlier test by 38 in VN."}, "notes": ["The spectrum is that of independent particles, without local fields or spin–orbit coupling. The free electrons' damping isn't calculated, but taken as 0.1 eV. The transitions between bands are smeared by 0.1 eV, and their lifetimes, which would smooth peaks and dips, are left out.", "A reflectance is a flat surface's at normal incidence, and the colour is that of its mirror reflection in daylight. They and ε are means over polarisations. The film is free-standing and has that mean ε, and the sunlight is AM1.5G. The sphere is far smaller than the wavelength, and a value for a range is a mean over photon energy. The dip is the lowest clear local minimum from 390 to 750 nm, and its place is only rough.", "The lowest plasmon is taken as the first energy at which ε₁ rises through zero with an ε₂ under 2, or under 5 if that zero is sharp. The strongest peak of energy loss can lie far higher. Over 8 eV ε₁ often grazes zero, so the plasmon can be many eV wide, and another zero could have counted. Its energy hasn't been tested against measurement."], "structure": {"cell": {"a": 9.239, "b": 4.351, "c": 9.262, "beta": 109.53}, "sites": [["V", "2a", 0, 0, 0], ["V", "4i", 0.1659, 0, 0.5017], ["V", "4i", 0.2512, 0, 0.2542], ["W", "4i", 0.0804, 0, 0.7489], ["Mo", "2d", 0, 0.5, 0.5], ["Mo", "4i", 0.3326, 0, -0.0001], ["Mo", "4i", 0.4124, 0, 0.7477]], "relaxed_in": "r²SCAN", "starting_structure": "a calculated one from the Alexandria database"}, "values": {"unscreened_plasma_energy_of_free_electrons_eV": 5.8, "least_unscreened_plasma_energy_over_polarisations_eV": 5.43, "polarisation_of_plasmon_and_onset": "none, as they are those of the mean ε", "lowest_plasmon_eV": 11.15, "interband_onset_eV": null, "reflectance_percent": {"450 nm": 57, "550 nm": 58, "633 nm": 60, "650 nm": 61}, "permittivity_at_633_nm": {"ε1": -2.1, "ε2": 28}, "dip_in_reflectance": {"wavelength_nm": 390, "reflectance_percent": 54}, "interband_ε2": {"0.5 eV": 108, "0.75 eV": 57, "1 eV": 42, "1.25 eV": 38, "1.5 eV": 33, "2 eV": 27, "3 eV": 21, "5 eV": 17}, "plasmonic_quality_−ε1/ε2_at_633_nm": 0.07, "colour_CIELAB": {"L*": 81, "a*": 0, "b*": 1, "C*": 1}, "sunlight_absorbed_by_an_opaque_piece_percent": 34, "daylight_through_a_10_nm_film_percent": 16, "width_of_hyperbolic_range_eV": 0.0, "absorption_of_a_small_sphere_in_water_um2_per_um3": {"400 to 700 nm": 10, "700 to 1350 nm": 3.8}, "mean_interband_ε2_from_800_to_2500_nm": 49}, "ground_state": {"method": "r²SCAN", "program": "dft", "energy_above_hull_meV_per_atom": 15, "magnetic_order": "none"}, "notes_on_the_results": {"notes": ["The free electrons' plasma energy is 5.80 eV (6.0 along b, 5.9 at 51° from c and 5.4 at 32° from a). The mean ε₁ first rises through zero at 2.20 eV, but with an ε₂ of 27 that is too damped to count as a plasmon. The lowest zero that is sharp, or has little loss, is the plasmon at 11.15 eV.", "The mean ε₂ of the transitions between bands is already over 1 at 0.3 eV, the lowest energy that is looked at, so no onset is given. A clear window, in which it stays under 1 just above the plasmon, is looked for only where the plasmon lies under 5 eV.", "The absorption of a small sphere of it in water has no strong, clear peak between 0.5 and 5 eV, but rises to 26 μm² per μm³ by 5 eV. The sphere's plasmon needs ε₁ near −3.5 and a small ε₂.", "From 2.85 eV to 3.05 eV, ε₁ is negative for one polarisation and positive for another, and that is the widest of several such stretches. But to count as hyperbolic it has to be larger in size than ε₂ in both, and no such range is 0.05 eV wide. Within that stretch it comes nearest at 2.95 eV, where ε is −0.68 + 21i along b and 0.63 + 22i at 30° from c."]}, "run_times": {"this_property": ["r²SCAN single point with independent-particle optics (12 atoms, 320 k-points, 160-point k-mesh for the optics, 198 bands, k·p interpolation between the k-points): 71 s on 16 vCPUs (AMD EPYC)."]}}